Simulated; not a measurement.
{"material": "amorphous SiO₂/largely crystalline HfO₂ with an oxide layer of 75% Ti and 25% Mg", "family": "dipole layers between amorphous silica and largely crystalline hafnia", "design": {"dopant": "Mg", "codopant": "Ti", "share": 75}, "added_cations_1e14_per_cm2": {"Mg": 1.81, "Ti": 5.44}, "method": "Learned potentials made this structure. NEP89 quenched the two films, and PET-MAD relaxed them, and then, with every mass set to 25 u, melted the middle of the stack at 5000 K, held it at 3200 K for 4.5 ps, cooled it to 1400 K in 9 ps and then to 100 K, and relaxed it. r²SCAN at 500 eV (PAW, Γ point, dipole correction) then relaxed it for up to 12 steps, towards 0.12 eV/Å. Atoms tagged 0 stayed where the potentials put them, and those tagged 2 moved as one body. The undoped stacks' and crystalline oxides' values were calculated beforehand in the DFT code, with the same PAW files. A threshold shift is the vacuum step of a blank, which is the same stack with a layer of HfO₂, less this stack's.", "check_against_measurements": "This method missed its check: for six elements, differences between mean shifts were 0.32 V off, where 0.25 was allowed and predicting no change gives 0.44. That supports a large change's direction, and not its size. The other quantities are unchecked. Measured with Ti alone, in other stacks: about +0.25 V for 1 nm of its oxide (Maeng et al., Applied Physics Letters 96, 082905, 2010).", "limits": "There is no silicon channel, gate metal or fixed charge, and the layer was put at the interface by hand. The potentials have no explicit long-range electrostatics. PET-MAD's energies favour large dipoles more than r²SCAN's do, so it probably exaggerates differences between layers. The slab's free faces can set its gap. The melt's height is fixed by an assumed volume for each oxide, which the added thickness mostly repeats.", "note": "This is one small glass. Its step scatters from glass to glass by 0.6 to 1.2 V, depending on the layer, so only the mean of many is a prediction. A state's shares are as the DFT code divides it among the atoms, and another division would give other shares.", "zero_of_the_shifts": "The blank only adds HfO₂ to HfO₂, which should shift nothing, yet its vacuum step lies 0.26 ± 0.05 V from that of the stack with no layer, for an unknown cause. So the zero of these shifts is unsure by about that much, and those from the blank were mostly more negative than the measured ones. This layer's mean shift is negative from the blank and positive from the stack with no layer, so the calculation doesn't show which way it moves a threshold.", "threshold_shift_of_all_cells_V": {"mean": -0.209, "standard_error": 0.064, "cells": 125, "mean_from_the_stack_with_no_layer": 0.057}, "r2SCAN": {"vacuum_step_hafnia_less_silica_eV": -1.558, "slab_gap_eV": 3.091, "highest_filled_state_shares": {"Si": 0.02, "O": 0.94, "Hf": 0.0, "Ti": 0.01, "Mg": 0.02}, "lowest_empty_state_shares": {"Si": 0.01, "O": 0.2, "Hf": 0.03, "Ti": 0.76, "Mg": 0.0}, "threshold_shift_V": -0.047, "largest_force_left_eV_per_angstrom": 0.109, "dopants": {"Mg": {"effective_coordination_number": 3.49, "oxygen_bond_angstrom": 1.941, "share_of_its_oxygens_on_Si": 0.75, "share_of_its_oxygens_on_Hf": 0.5}, "Ti": {"effective_coordination_number": 4.38, "oxygen_bond_angstrom": 1.869, "share_of_its_oxygens_on_Si": 0.24, "share_of_its_oxygens_on_Hf": 0.76}}, "Si_O_Si_bridges": 40, "oxygens_on_one_Si": 16, "O_O_bonds": 0}, "structure_from_the_learned_potentials": {"cell_angstrom": [10.5, 10.5, 29.0], "elements": "Si Si O O Si O O Si O Si Si Si O O O O Si Si O O O O Si O O O O O Si O Si O O O O O Si O Si O Si O O O O O O O O O Si O Si Si Si Si O Si O O O O O Si Si O O O O O O Si O Hf O Hf O O O O O O O O O Hf O Hf Hf O O O O O O Hf Hf O Hf Hf O O O O O O Hf Hf O Hf Hf Hf O O Hf O Hf O O Hf O Hf O O Hf Hf O Hf O O O O O O Hf O O O O Hf O Hf O O O Ti Mg O O O O O Ti Ti O O Ti O O Ti Mg O Ti O O O", "tags": "0110000100011010001011010101101001010110101110000001011100011110110101012221211111212112122112121111211222211121222122222222121122211122112211111111111111111111111111", "positions_angstrom": [[4.136, 7.156, 6.449], [5.684, 7.961, 11.75], [5.244, 3.149, 10.839], [8.192, 3.64, 8.767], [0.783, 10.255, 6.101], [3.46, 0.611, 9.133], [5.888, 6.121, 8.667], [7.779, 4.433, 14.203], [10.328, 5.417, 8.045], [1.398, 2.364, 6.594], [1.23, 7.497, 6.02], [0.653, 8.221, 16.373], [5.737, 10.367, 14.772], [1.045, 3.868, 6.17], [9.338, 4.595, 13.871], [9.166, 0.664, 8.966], [3.33, 0.616, 7.525], [4.938, 7.411, 9.064], [5.696, 9.563, 12.062], [4.761, 0.127, 6.986], [2.715, 2.822, 10.243], [5.458, 7.309, 16.178], [5.347, 4.935, 7.645], [3.42, 0.709, 11.707], [4.253, 4.158, 8.554], [10.162, 8.441, 17.711], [7.31, 9.97, 7.202], [1.067, 6.942, 10.24], [8.486, 6.658, 10.747], [4.71, 5.647, 6.329], [8.647, 3.552, 10.27], [0.608, 2.029, 7.975], [0.932, 1.259, 5.465], [1.102, 0.755, 10.254], [3.703, 7.352, 8.007], [10.1, 2.863, 10.287], [5.804, 9.42, 7.27], [3.621, 5.172, 10.976], [0.581, 7.282, 11.797], [8.168, 1.87, 6.82], [10.485, 1.548, 9.402], [9.794, 10.191, 6.697], [7.11, 7.422, 11.126], [7.633, 7.586, 19.199], [0.569, 8.787, 12.359], [0.265, 6.257, 5.576], [1.03, 7.616, 7.649], [5.348, 8.243, 6.202], [2.071, 10.156, 7.119], [5.714, 8.797, 8.774], [7.937, 3.423, 7.193], [7.707, 2.496, 11.098], [8.584, 0.428, 7.444], [2.659, 1.218, 10.388], [3.936, 3.896, 10.142], [9.836, 9.702, 13.007], [6.418, 3.913, 7.017], [10.377, 4.962, 6.483], [2.784, 7.264, 5.592], [4.574, 7.586, 10.621], [8.949, 10.264, 11.834], [0.258, 0.371, 13.723], [5.263, 7.231, 13.129], [0.256, 6.779, 8.814], [6.371, 2.932, 11.936], [2.9, 10.133, 14.076], [2.973, 2.084, 6.896], [9.211, 7.191, 9.372], [0.846, 8.879, 5.249], [8.351, 5.029, 10.81], [8.918, 4.305, 6.238], [1.51, 0.247, 14.747], [3.594, 0.297, 23.686], [10.214, 7.294, 22.223], [6.08, 2.045, 21.923], [8.582, 5.748, 19.565], [6.078, 5.544, 21.93], [4.502, 5.557, 18.099], [6.199, 1.575, 12.823], [1.33, 4.368, 16.192], [6.976, 5.257, 18.436], [4.924, 7.131, 20.06], [0.829, 9.043, 21.931], [7.165, 9.324, 17.078], [0.826, 5.545, 21.936], [0.544, 5.34, 14.451], [9.35, 3.01, 17.592], [2.301, 2.045, 23.315], [5.899, 7.177, 18.144], [8.842, 3.793, 23.691], [8.803, 2.05, 21.727], [8.773, 8.969, 14.126], [10.0, 0.291, 20.15], [3.556, 2.052, 21.731], [4.737, 0.169, 20.174], [10.214, 3.795, 22.22], [2.958, 3.31, 15.207], [1.644, 2.474, 18.791], [0.59, 3.926, 18.042], [8.819, 1.962, 19.586], [6.079, 9.044, 21.928], [2.358, 10.275, 19.402], [9.77, 3.802, 20.023], [3.554, 9.043, 21.734], [3.592, 3.794, 23.689], [8.8, 5.544, 21.735], [2.3, 5.543, 23.32], [3.139, 1.627, 19.676], [6.679, 1.578, 16.995], [8.949, 9.265, 19.249], [2.3, 9.043, 23.318], [5.951, 0.194, 18.413], [8.843, 0.297, 23.681], [8.841, 7.294, 23.693], [7.549, 9.043, 23.316], [9.972, 7.404, 20.123], [10.217, 0.295, 22.214], [6.401, 3.793, 23.741], [3.551, 5.544, 21.733], [7.551, 2.045, 23.311], [3.591, 7.294, 23.688], [4.967, 0.295, 22.216], [6.404, 0.296, 23.741], [1.151, 3.793, 23.747], [0.979, 7.028, 18.775], [7.549, 5.543, 23.318], [7.629, 3.16, 15.192], [5.982, 1.934, 15.059], [1.154, 0.296, 23.741], [1.151, 7.296, 23.751], [6.401, 7.295, 23.743], [7.426, 0.05, 19.685], [4.515, 1.766, 18.28], [1.852, 1.644, 15.474], [4.963, 3.794, 22.216], [8.803, 9.041, 21.733], [4.154, 1.98, 14.119], [4.806, 8.996, 18.3], [0.829, 2.046, 21.928], [4.964, 7.292, 22.217], [4.004, 5.173, 14.524], [5.577, 3.641, 18.219], [7.018, 2.698, 19.281], [2.518, 7.467, 19.937], [1.419, 6.377, 12.848], [4.324, 0.276, 13.209], [3.082, 5.342, 12.733], [0.98, 9.672, 15.822], [8.167, 0.72, 15.074], [1.934, 7.579, 17.14], [9.983, 5.691, 18.163], [9.056, 0.546, 17.853], [3.617, 5.678, 19.712], [3.569, 9.042, 19.764], [4.428, 3.864, 19.981], [9.525, 6.866, 11.96], [5.398, 6.316, 14.717], [4.888, 3.305, 16.223], [7.133, 5.737, 14.863], [7.41, 9.587, 15.26], [7.215, 0.282, 11.664], [6.716, 4.133, 12.957], [8.528, 1.678, 16.608], [0.154, 7.088, 15.335], [1.917, 5.202, 19.052], [1.9, 4.011, 13.684]]}, "structure_after_r2SCAN": {"cell_angstrom": [10.5, 10.5, 29.0], "elements": "Si Si O O Si O O Si O Si Si Si O O O O Si Si O O O O Si O O O O O Si O Si O O O O O Si O Si O Si O O O O O O O O O Si O Si Si Si Si O Si O O O O O Si Si O O O O O O Si O Hf O Hf O O O O O O O O O Hf O Hf Hf O O O O O O Hf Hf O Hf Hf O O O O O O Hf Hf O Hf Hf Hf O O Hf O Hf O O Hf O Hf O O Hf Hf O Hf O O O O O O Hf O O O O Hf O Hf O O O Ti Mg O O O O O Ti Ti O O Ti O O Ti Mg O Ti O O O", "tags": "0110000100011010001011010101101001010110101110000001011100011110110101012221211111212112122112121111211222211121222122222222121122211122112211111111111111111111111111", "positions_angstrom": [[4.136, 7.156, 6.449], [5.765, 7.953, 11.737], [5.266, 3.186, 10.877], [8.192, 3.64, 8.767], [0.783, 10.255, 6.101], [3.46, 0.611, 9.133], [5.888, 6.121, 8.667], [7.896, 4.307, 14.214], [10.328, 5.417, 8.045], [1.398, 2.364, 6.594], [1.23, 7.497, 6.02], [0.827, 8.044, 16.376], [5.736, 10.215, 14.672], [1.045, 3.868, 6.17], [9.457, 4.451, 13.87], [9.166, 0.664, 8.966], [3.33, 0.616, 7.525], [4.938, 7.411, 9.064], [5.787, 9.561, 12.002], [4.761, 0.127, 6.986], [2.75, 2.808, 10.274], [5.496, 6.993, 16.198], [5.347, 4.935, 7.645], [3.412, 0.647, 11.694], [4.253, 4.158, 8.554], [10.338, 8.144, 17.723], [7.31, 9.97, 7.202], [1.092, 6.889, 10.226], [8.546, 6.656, 10.748], [4.71, 5.647, 6.329], [8.682, 3.56, 10.256], [0.608, 2.029, 7.975], [0.932, 1.259, 5.465], [1.106, 0.745, 10.248], [3.703, 7.352, 8.007], [10.129, 2.867, 10.278], [5.804, 9.42, 7.27], [3.623, 5.199, 10.928], [0.651, 7.223, 11.794], [8.168, 1.87, 6.82], [10.494, 1.542, 9.399], [9.794, 10.191, 6.697], [7.179, 7.426, 11.109], [7.8, 7.178, 19.055], [0.672, 8.739, 12.331], [0.265, 6.257, 5.576], [1.03, 7.616, 7.649], [5.348, 8.243, 6.202], [2.071, 10.156, 7.119], [5.714, 8.797, 8.774], [7.937, 3.423, 7.193], [7.735, 2.485, 11.049], [8.584, 0.428, 7.444], [2.662, 1.203, 10.392], [3.954, 3.897, 10.143], [9.938, 9.643, 12.985], [6.418, 3.913, 7.017], [10.377, 4.962, 6.483], [2.784, 7.264, 5.592], [4.627, 7.572, 10.641], [9.066, 10.28, 11.839], [0.327, 0.258, 13.816], [5.439, 7.259, 13.164], [0.256, 6.779, 8.814], [6.424, 2.915, 11.925], [2.952, 9.979, 14.047], [2.973, 2.084, 6.896], [9.236, 7.216, 9.371], [0.846, 8.879, 5.249], [8.388, 5.033, 10.798], [8.918, 4.305, 6.238], [1.616, 0.105, 14.788], [3.748, -0.15, 23.617], [10.367, 6.847, 22.154], [6.234, 1.598, 21.854], [8.759, 5.324, 19.474], [6.231, 5.097, 21.861], [4.637, 5.111, 18.055], [6.279, 1.545, 12.788], [1.476, 4.187, 16.148], [7.133, 4.835, 18.374], [5.086, 6.668, 20.006], [0.982, 8.596, 21.861], [7.218, 9.152, 16.821], [0.98, 5.098, 21.867], [0.66, 5.196, 14.432], [9.507, 2.644, 17.491], [2.454, 1.598, 23.246], [6.018, 6.698, 18.121], [8.996, 3.346, 23.622], [8.957, 1.603, 21.658], [8.887, 8.842, 14.044], [10.169, -0.128, 20.084], [3.71, 1.605, 21.662], [4.9, -0.236, 20.101], [10.367, 3.347, 22.15], [3.095, 3.167, 15.141], [1.812, 2.1, 18.717], [0.75, 3.537, 17.942], [8.981, 1.552, 19.508], [6.232, 8.596, 21.858], [2.531, 9.877, 19.315], [9.943, 3.393, 19.934], [3.708, 8.595, 21.665], [3.745, 3.347, 23.62], [8.954, 5.096, 21.665], [2.453, 5.096, 23.25], [3.303, 1.236, 19.596], [6.803, 1.383, 16.973], [9.113, 8.841, 19.27], [2.453, 8.596, 23.249], [6.111, -0.181, 18.304], [8.996, -0.15, 23.612], [8.994, 6.847, 23.624], [7.702, 8.596, 23.246], [10.136, 6.956, 20.058], [10.37, -0.152, 22.145], [6.555, 3.346, 23.671], [3.705, 5.096, 21.664], [7.704, 1.598, 23.242], [3.745, 6.846, 23.618], [5.12, -0.152, 22.147], [6.557, -0.151, 23.671], [1.305, 3.346, 23.677], [1.147, 6.645, 18.681], [7.702, 5.096, 23.248], [7.706, 3.017, 15.164], [6.095, 1.752, 14.999], [1.307, -0.152, 23.672], [1.304, 6.849, 23.681], [6.554, 6.848, 23.674], [7.577, -0.377, 19.586], [4.657, 1.348, 18.184], [1.97, 1.512, 15.492], [5.116, 3.347, 22.146], [8.956, 8.593, 21.663], [4.225, 1.825, 14.062], [5.012, 8.58, 18.278], [0.982, 1.599, 21.858], [5.117, 6.845, 22.148], [4.206, 4.977, 14.407], [5.758, 3.208, 18.166], [7.191, 2.303, 19.293], [2.688, 7.042, 19.856], [1.476, 6.286, 12.833], [4.352, 0.16, 13.157], [3.147, 5.26, 12.704], [1.139, 9.526, 15.896], [8.11, 0.572, 14.924], [2.105, 7.346, 17.108], [10.14, 5.307, 18.072], [9.157, 0.199, 17.765], [3.745, 5.229, 19.66], [3.732, 8.644, 19.682], [4.57, 3.406, 19.918], [9.586, 6.843, 11.96], [5.546, 6.16, 14.655], [4.981, 3.056, 16.192], [7.3, 5.636, 14.883], [7.406, 9.374, 15.051], [7.326, 0.29, 11.631], [6.826, 4.094, 12.951], [8.646, 1.338, 16.522], [0.304, 6.948, 15.315], [2.055, 4.807, 18.975], [2.029, 3.905, 13.641]]}, "run_times": ["melt and quench of 2 cells with the learned potential PET-MAD, 64 runs (166 atoms): 2,293 to 5,733 s each on 4 vCPUs (AMD EPYC, Intel Xeon).", "r²SCAN relaxation, 127 runs (166 atoms): 90 to 1,188 s each on 16 vCPUs (AMD EPYC, Intel Xeon).", "HSE06 single point, 4 runs (166 atoms): 429 to 590 s each on 16 vCPUs (AMD EPYC)."]}